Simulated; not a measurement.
{"formula": "CoNi2Pd3", "space_group": "Pmmn", "property": "orbital make-up of the electronic states", "method": {"name": "r²SCAN, with Löwdin's projections of the states", "program": "our DFT code", "known_error": "In our tests on 61 crystals, our DFT code and VASP agreed within 0.05 eV on a centre and 1 point on a share nine times in ten, but another choice of orbitals often changes a share by 10 to 60% of itself, and typically moves a centre by 0.1 eV, or by 0.3 for an early metal's d and 0.7 for a metal's p."}, "notes": ["Our DFT code projects the states on free atoms' orbitals, made orthogonal by Löwdin's method, and our own script averages over energy, so counts and shares are approximate.", "A shell's centre is the mean energy of the middle 80% of its filled states, over all its element's atoms, and its marks are the means around their 10% and 90% points. Its count includes its share of the bonds, so a formally empty shell has one too.", "Energies are from the Fermi level, and states are counted down to −12 eV. A shell may have gaps between its marks, so its centre is a mean and needn't be a level. Weight in a distant band can pull a mark far out, and the centre too.", "Densities of states are of both spins, and are converged to about 5%, except beside narrow peaks and in dips. Those at the Fermi level are averaged over about 0.1 eV, so beside a steep edge they take in its tail.", "The rest of the states lies in shells that aren't named, such as most elements' outer s, or in no orbital, as between the atoms. Most metals' empty p shells aren't projected on, so their neighbours' counts and shares take in part of that weight.", "The remaining notes are on the crystal's structure and ground state.", "r²SCAN puts the magnetic metals Cr, Fe and Co too low in energy beside many of their compounds, so one that has been made can seem unstable, most of all where that element is among its competing phases.", "r²SCAN can give a metal moments that are too large, or that the real one lacks, and can choose the wrong order."], "values": {"filled_shells": {"Co 3d": {"electrons_per_atom": 7.6, "centre_eV": -2.86, "lower_mark_eV": -4.9, "upper_mark_eV": -0.7}, "Ni 3d": {"electrons_per_atom": 8.7, "centre_eV": -2.13, "lower_mark_eV": -4.1, "upper_mark_eV": -0.8}, "Pd 4d": {"electrons_per_atom": 9.3, "centre_eV": -3.29, "lower_mark_eV": -5.3, "upper_mark_eV": -1.0}}, "states_at_the_fermi_level_per_eV_per_atom": 0.68, "mean_states_per_eV_per_atom_in_ranges_from_the_fermi_level": {"−1.5 to 0 eV": 1.47, "−0.3 to 0 eV": 0.74, "0 to 0.3 eV": 0.81, "0 to 1.5 eV": 0.72}, "shares_at_the_fermi_level_percent": {"Ni 3d": 33, "Pd 4d": 31, "Co 3d": 21, "the rest": 15}, "states_at_the_fermi_level_per_eV_per_atom_of_its_element": {"Co 3d": 0.84, "Ni 3d": 0.68, "Pd 4d": 0.41}}, "structure": {"origin_choice": 2, "cell": {"a": 2.662, "b": 13.103, "c": 4.532}, "sites": [["Co", "2a", 0.25, 0.25, 0.219], ["Ni", "4e", 0.25, 0.5839, 0.5958], ["Pd", "2b", 0.25, 0.75, 0.294], ["Pd", "4e", 0.25, 0.0827, 0.9051]], "relaxed_in": "r²SCAN", "starting_structure": "a calculated one from the Alexandria database"}, "ground_state": {"method": "r²SCAN", "program": "our DFT code", "energy_above_hull_meV_per_atom": 91, "magnetic_order": "ferromagnetic"}, "notes_on_the_results": {"notes": ["Within 1.5 eV of the Fermi level the density of states, per eV and atom and averaged over about 0.1 eV, is highest (2.43) at −1.25 eV. Within 1.5 eV of the Fermi level it is lowest (0.32) at the upper end of that range."]}, "run_times": {"this_property": ["Our DFT code, r²SCAN single point with density of states (12 atoms, 576 k-points, 1,875-point k-mesh for the density of states, spin-polarised): 9.8 min on 16 vCPUs (Intel Xeon)."]}}